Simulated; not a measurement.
{"formula": "Ti2Ir2BiAs", "space_group": "Pm", "property": "point defect", "of": {"defect": "Sn on As's site", "site": ["As", "1b", 0.6203, 0.5, 0.39]}, "method": {"name": "r²SCAN supercell at one k-point, searched from several starting structures in PBEsol, corrected for its size, and set against HSE06's band edges", "program": "VASP 6.6.1, with our DFT code for the band edges and the permittivity, and pydefect 0.10.1 for the correction", "known_error": "Twenty-four acceptors' levels were 0.26 eV from measured ones on average, and mostly too deep; formation energies were 0.5 eV off for Schottky and Frenkel pairs, nearly all in halides, and a like calculation of neutral oxygen vacancies was 0.8 eV off."}, "notes": ["This method can miss carriers that trap themselves on low-spin Co in its oxides, so it may miss one on Ir here, and a shallow level may in truth be deep.", "Only the nearest neighbours are listed, so longer bonds may be left out.", "The remaining notes are on the crystal's structure and ground state.", "With spin–orbit coupling a gap in r²SCAN is usually too narrow, so it needn't be nearer the real one than the gap without."], "caution": "Some of these results are doubtful; see the notes after them.", "values": {"host_band_gap_eV": 1.24, "stable_charges": [0, -1], "transition_levels": [{"charges": "0/-1", "above_valence_band_eV": 0.01, "below_conduction_band_eV": 1.23, "kind": "shallow acceptor"}], "formation_energy_with_fermi_level_at_valence_band_top_eV": {"0": 0.09, "-1": 0.1}, "formation_energy_with_fermi_level_in_mid_gap_eV": -0.52, "growth_for_these_energies": {"favours_the_defect": "most", "chemical_potentials_from_elements_at_0_K_eV": {"Sn": -0.27, "As": -0.99}, "in_equilibrium_with": ["the phases into which the crystal would decompose, in its place", "solid TiIrAs (structure by analogy)", "solid TiIrSn (structure by analogy)"]}}, "structure": {"cell": {"a": 10.539, "b": 4.289, "c": 10.606, "beta": 109.55}, "sites": [["Ti", "1a", 0, 0, 0], ["Ti", "1a", 0.2403, 0, 0.7553], ["Ti", "1a", 0.489, 0, 0.5099], ["Ti", "1a", 0.748, 0, 0.2739], ["Ti", "1b", 0.1194, 0.5, 0.3985], ["Ti", "1b", 0.3729, 0.5, 0.1353], ["Ti", "1b", 0.6128, 0.5, 0.8787], ["Ti", "1b", 0.8736, 0.5, 0.635], ["Ir", "1a", 0.0018, 0, 0.7563], ["Ir", "1a", 0.238, 0, 0.5174], ["Ir", "1a", 0.5071, 0, 0.2729], ["Ir", "1a", 0.7437, 0, 0.0078], ["Ir", "1b", 0.1239, 0.5, 0.1172], ["Ir", "1b", 0.3595, 0.5, 0.8732], ["Ir", "1b", 0.604, 0.5, 0.6242], ["Ir", "1b", 0.8728, 0.5, 0.4009], ["Bi", "1a", 0.2441, 0, 0.2622], ["Bi", "1a", 0.4926, 0, 0.0118], ["Bi", "1a", 0.7433, 0, 0.7555], ["Bi", "1b", 0.8746, 0.5, 0.1407], ["As", "1a", 0.9938, 0, 0.5134], ["As", "1b", 0.1202, 0.5, 0.8783], ["As", "1b", 0.3651, 0.5, 0.6342], ["As", "1b", 0.6203, 0.5, 0.39]], "relaxed_in": "r²SCAN", "starting_structure": "a calculated one from the Open Quantum Materials Database"}, "ground_state": {"method": "r²SCAN", "program": "our DFT code", "energy_above_hull_meV_per_atom": 69, "magnetic_order": "none"}, "notes_on_the_results": {"notes": ["Charges from +1 to −1 were calculated, in a supercell of 72 atoms whose images lie 10.5 Å apart. There, at one mean-value k-point, away from Γ, VASP relaxed ten defect structures with PBEsol, and then, with r²SCAN, the best at each charge that the defect held. A relaxation stops, often at its first step in the second functional, once it is predicted to gain under 4 meV more in the first or 8 meV in the second, and that gain is counted. One that runs out of steps may have up to 50 meV left. The size correction (after Kumagai and Oba) uses a static permittivity of 27. Of three sites it is on the one that is lowest at a charge of −1, by 0.09 and 0.11 eV in PBEsol. Its other charges were started only there, and on another site its levels may differ. Of the four sites that As has, only three were calculated.", "Aligned by the mean electrostatic potential, HSE06's valence-band top lies 0.22 eV below r²SCAN's, and its conduction-band bottom 0.18 eV above r²SCAN's, whose gap is 0.85 eV with the supercell's settings. These values leave out spin–orbit coupling, which narrows the ground state's gap by 0.12 eV. Unless it is said below, a deep level stays put while those edges move, so its depth changes by that edge's shift.", "The level (0/−1) is shallow: no deeper state of its hole was found by a search that began in PBEsol, and a hydrogen-like model with a calculated band mass of 0.58 free-electron masses binds it by roughly 0.011 eV.", "At a charge of −1, it has 4 Ir at 2.66 to 2.71 Å and 6 Ti at 3.03 to 3.09 Å, where As had 4 Ir at 2.55 to 2.62 Å and 6 Ti at 3.01 to 3.06 Å.", "These energies put the crystal 69 meV per atom above its competing phases of other formulas, so it is taken as level with them, which narrows the chemical potentials' range or fixes them.", "With the Fermi level less than 1.14 eV below the conduction-band bottom its energy is below zero, so it would form until it had pushed the Fermi level back. No growth is in equilibrium with so unstable a crystal. Its own atoms' chemical potentials are on average 0.07 eV higher than those that are used, and one element's may be many times that, which would shift the formation energies, but not the levels.", "The remaining notes are on the crystal's structure and ground state.", "The ground state's band edges weren't searched for again with spin–orbit coupling, so its gap with that may be too wide.", "Spin–orbit coupling narrows the gap in r²SCAN little, if at all. In our tests on such compounds of Pb, Bi or Po, that gap was typically 20 to 30% narrower than HSE06's, which may itself be too wide."]}, "run_times": {"this_property": ["Our DFT code, r²SCAN single point (24 atoms, 24 k-points): 58 s on 4 vCPUs (Intel Xeon).", "Our DFT code, HSE06 single point with band energies (24 atoms, 48 k-points, bands at 1 k-point): 7.2 min on 32 vCPUs (Intel Xeon).", "Our DFT code, r²SCAN single point with band energies (24 atoms, 48 k-points, bands at 4 k-points): 12 s on 16 vCPUs (AMD EPYC).", "Our DFT code, r²SCAN DFPT Γ-point phonons, permittivity and Born charges with their ground state (24 atoms, 63 k-points, 250-point k-mesh for the density and further k-points of its own for the field's response): 12 min on 16 vCPUs (AMD EPYC).", "pydefect, finite-size charge corrections, 9 runs: 3 s each on 4 vCPUs (AMD EPYC), summing to 27 s.", "Its runs, timed or not, include those on the perfect crystal, and any on an element, but not those behind its hull of competing phases."]}}